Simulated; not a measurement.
{"formula": "LuAgSi", "space_group": "P-62m", "property": "core-level binding energy in X-ray photoemission", "of": {"line": "Lu 4d5/2"}, "method": {"name": "HSE06 without the valence electrons' spin–orbit coupling, with a core electron lifted to the Fermi level on one atom in a supercell of 72 atoms, and the valence electrons relaxed (ΔSCF)", "program": "dft", "known_error": "In our tests without moments, this calculation in HSE06 put 15 measured lines of elements past Ti too low by 0.4 to 2.8 eV, so only differences between one element's crystals should be set against measurements."}, "notes": ["The energies are the calculation's own, with no measured line to set their scale. In the supercell, the DFT code's search for a lower state of the electrons was off. Satellites, vibrations and surfaces are left out."], "caution": "The crystal's structure or ground state is in some doubt; see the notes after the results.", "values": {"binding_energy_from_the_fermi_level_eV": 190.45, "counted_from": "the Fermi level"}, "structure": {"cell": {"a": 6.908, "c": 4.108}, "sites": [["Lu", "3f", 0.4188, 0, 0], ["Ag", "3g", 0.7488, 0, 0.5], ["Si", "1a", 0, 0, 0], ["Si", "2d", "1/3", "2/3", 0.5]], "relaxed_in": "r²SCAN", "starting_structure": "a calculated one from the Materials Project"}, "ground_state": {"method": "r²SCAN", "program": "dft", "energy_above_hull_meV_per_atom": 0, "magnetic_order": "none"}, "notes_on_the_results": {"notes": ["The same calculation in plain r²SCAN gives 191.05 eV. Part of that difference is the core's own, and alike in all of the element's crystals.", "The remaining notes are on the crystal's structure and ground state.", "Learned potentials relaxed some other structures of this formula and put them higher, and DFT didn't calculate them, so one may still be lower."]}, "run_times": {"this_property": ["HSE06 single point (9 atoms, 216 k-points): 44 s on 16 vCPUs (AMD EPYC).", "HSE06 ΔSCF core-level binding energy from a ground state and a spin-polarised core-hole run (72 atoms, 3×3×3 k-mesh): 3.9 h on 32 vCPUs (Intel Xeon).", "r²SCAN single point (9 atoms, 216 k-points): 30 s on 4 vCPUs (Intel Xeon).", "r²SCAN ΔSCF core-level binding energy from a ground state and a spin-polarised core-hole run (72 atoms, 3×3×3 k-mesh): 30 min on 16 vCPUs (Intel Xeon).", "Together these used 134 vCPU-hours."]}}